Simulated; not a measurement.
{"formula": "Na2CuFeO4", "space_group": "P2/m", "property": "effective masses", "method": {"name": "r²SCAN+U without spin–orbit coupling or phonons, as the bare bands' conductivity masses, averaged over each edge's carriers at 300 K", "program": "The DFT code and BoltzTraP2 26.3.1", "known_error": "We have no test on magnets, whose masses depend strongly on the functional and the U."}, "notes": ["A carrier's mass is the harmonic mean over directions.", "The distance to the next band is the least at one k-point, among the states within 0.1 eV of the edge.", "The moments are held in their order, which a real crystal may have lost at 300 K. Another order, even of nearly the same energy, can halve or double a heavy mass.", "Values are capped at 50 mₑ. A heavier mass is only rough, and the interpolation's noise can make it far too light.", "These masses can depend strongly on the U, and with the same U two codes differed by a quarter in one of our tests. Real carriers in such a crystal may hop as small polarons, which are left out.", "The remaining notes are on the crystal's structure and ground state.", "r²SCAN binds monovalent Cu in oxides too weakly against divalent Cu and the metal, by about 0.1 eV for each Cu atom in our test against measurement. So it makes Cu₂O unstable against CuO and Cu, though the real one is stable.", "r²SCAN+U can choose the wrong magnetic order, or give one to a crystal that really has none."], "caution": "Some of these results are doubtful; see the notes after them.", "values": {"electron_mass_mₑ": 1.4, "electron_masses_by_direction_mₑ": {"along a": 0.84, "along b": 1.1, "normal to the ab plane": "over 50"}, "electron_density_of_states_mass_mₑ": 5.9, "effective_density_of_conduction_states_at_300_K_per_cm3": 3.6e+20, "distance_to_the_next_conduction_band_of_its_spin_eV": 0.52, "hole_mass_mₑ": 2.3, "hole_masses_by_direction_mₑ": {"along b": 0.89, "along a": 5.7, "normal to the ab plane": "over 50"}, "hole_density_of_states_mass_mₑ": 4.2, "effective_density_of_valence_states_at_300_K_per_cm3": 2.1e+20, "distance_to_the_next_valence_band_of_its_spin_eV": 0.04}, "structure": {"cell": {"a": 5.185, "b": 3.004, "c": 5.589, "beta": 108.19}, "sites": [["Na", "1a", 0, 0, 0], ["Na", "1e", 0.5, 0.5, 0], ["Cu", "1f", 0, 0.5, 0.5], ["Fe", "1g", 0.5, 0, 0.5], ["O", "2m", 0.2312, 0, 0.7012], ["O", "2n", 0.2642, 0.5, 0.2955]], "relaxed_in": "r²SCAN+U (U = 2.5 eV on Fe)", "starting_structure": "a calculated one, made by putting other elements into a structure from the Materials Project or the Crystallography Open Database and relaxing it with the learned potential PET-OMat"}, "ground_state": {"method": "r²SCAN+U", "program": "dft", "energy_above_hull_meV_per_atom": 30, "magnetic_order": "antiferromagnetic"}, "notes_on_the_results": {"notes": ["Electrons: 0.84 mₑ along a, 1.15 along b and 79 normal to the ab plane, with a harmonic mean of 1.44. Their density-of-states mass, with all bands and valleys, is 5.86 mₑ. At the edge's own wavevector, the next band of its spin lies 0.94 eV higher. Among the states within 0.1 eV of the edge, that vertical distance falls to about 0.52 eV.", "Holes: 0.89 mₑ along b, 5.67 along a and over 4300 normal to the ab plane, with a harmonic mean of 2.31. Their density-of-states mass, with all bands and valleys, is 4.16 mₑ. At the edge's own wavevector, the next band of its spin lies 0.10 eV lower. Among the states within 0.1 eV of the edge, that vertical distance falls to about 0.04 eV.", "The gap of these bands, 0.64 eV, is well under HSE06's, 1.80, but HSE06 can overstate the gaps of such compounds, so either may be the nearer.", "The magnetic cell is twice as large as the crystal's primitive cell. That folds the bands, so the next band can be the same one, brought from another wavevector.", "The remaining notes are on the crystal's structure and ground state.", "The crystal has moments on Cu, which has no U, and in our tests on such compounds the gap in r²SCAN+U was typically a third of HSE06's."]}, "run_times": {"this_property": ["r²SCAN+U single point with band energies, 6 runs (16 atoms, 240 k-points, spin-polarised): from 10 s (bands at 95 k-points) to 48 s (bands at 320 k-points) on 16 vCPUs, summing to 3.1 min.", "BoltzTraP2, band interpolation and Boltzmann transport (16 atoms, 10 bands, 617 irreducible k-points): 9 s on 4 vCPUs (AMD EPYC).", "Together these used 51 vCPU-minutes."]}}